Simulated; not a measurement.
{"formula": "Sr2YPt4In3", "space_group": "P-4m2", "property": "plasma frequency and Fermi velocity", "method": {"name": "r²SCAN", "program": "The DFT code and BoltzTraP2 26.3.1", "known_error": "In our tests on 28 metals, its plasma frequencies missed the measured ones by 13% in the median and were mostly too high, most of all in the magnets Fe and FeSn, at 1.7 and 2.6 times the measured."}, "notes": ["BoltzTraP2 interpolated the bands from 225 irreducible k-points. The sums over the Fermi surface are at 300 K, without spin–orbit coupling. The plasma frequency is Drude's, unscreened. All electrons are taken to have one mean free path λ, which isn't calculated. Correlations that make electrons heavier are left out."], "structure": {"cell": {"a": 4.614, "c": 11.367}, "sites": [["Sr", "2g", 0, 0.5, 0.2768], ["Y", "1a", 0, 0, 0], ["Pt", "1c", 0.5, 0.5, 0.5], ["Pt", "1d", 0, 0, 0.5], ["Pt", "2g", 0, 0.5, 0.8573], ["In", "1b", 0.5, 0.5, 0], ["In", "2g", 0, 0.5, 0.6212]], "relaxed_in": "r²SCAN", "starting_structure": "a calculated one from the Alexandria database"}, "values": {"plasma_frequency_eV": 3.74, "rms_fermi_velocity_1e5_m_per_s": 5.1, "resistivity_times_mean_free_path_1e-16_ohm_m2": 19.2, "lowest_plasma_frequency_eV": 2.33, "highest_plasma_frequency_eV": 4.27, "resistivity_times_mean_free_path_along_best_axis_1e-16_ohm_m2": 15.1, "resistivity_times_mean_free_path_along_worst_axis_1e-16_ohm_m2": 41.8}, "ground_state": {"method": "r²SCAN", "program": "dft", "energy_above_hull_meV_per_atom": 92, "magnetic_order": "none"}, "notes_on_the_results": {"notes": ["The plasma frequency is 4.27 eV in the ab plane and 2.33 along c, with a root mean square of 3.74. On their own k-mesh, these sums have 0.50 states per eV and atom at the Fermi level.", "The resistivity times λ is 15.1 × 10⁻¹⁶ Ω m² in the ab plane and 41.8 along c, with a harmonic mean of 19.2."]}, "run_times": {"this_property": ["r²SCAN single point with band energies (10 atoms, 196 k-points, bands at 40 k-points): 29 s on 4 vCPUs (Intel Xeon).", "r²SCAN single point with band energies, 4 runs (10 atoms, 196 k-points): from 16 s (bands at 92 k-points) to 47 s (bands at 320 k-points) on 16 vCPUs (Intel Xeon), summing to 2.2 min.", "BoltzTraP2, band interpolation and Boltzmann transport, 3 runs (10 atoms, 9 bands): from 3 s (40 irreducible k-points) to 5 s (225 irreducible k-points) on 4 vCPUs (Intel Xeon), summing to 12 s.", "Together these used 38 vCPU-minutes."]}}